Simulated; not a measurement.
{"formula": "Li2In2GeSe6", "space_group": "Cc", "property": "the gap and the moments in a hybrid functional", "method": {"name": "a hybrid functional, starting from the crystal as relaxed in r²SCAN+rVV10", "program": "dft", "settings": {"hybrid": "PBE0"}, "run_in": "PBE0", "as_run": ["The DFT code calculated the crystal as relaxed in r²SCAN+rVV10, with no atom moved, in PBE0, which has 25% exact exchange at every range, with the rest of exchange and correlation from PBE."], "in_general": "Bands and any moments are made self-consistent in the hybrid from the ground state's magnetic order, with atoms held and without spin–orbit coupling. The less a crystal screens, the more exact exchange it needs. In our tests against 125 nonmagnetic solids' measured gaps, HSE06 was mostly nearer where PBE0 gave under 5 eV, which averaged 0.5 too wide. PBE0 was nearer above. Beyond 6.5 eV both fell short. The DFT code gives the levels and the moments, and our own scripts find the band edges among them."}, "notes": ["The DFT code calculated the crystal as relaxed in r²SCAN+rVV10, with no atom moved, in PBE0, which has 25% exact exchange at every range, with the rest of exchange and correlation from PBE."], "values": {"band_gap_by_PBE0_in_eV": 2.83}, "structure": {"cell": {"a": 12.762, "b": 7.449, "c": 12.694, "beta": 110.04}, "sites": [["Li", "4a", 0, 0.1005, 0], ["Li", "4a", 0.211, 0.2947, 0.6676], ["In", "4a", 0.0234, 0.4068, 0.3142], ["In", "4a", 0.3458, 0.0702, 0.0102], ["Ge", "4a", 0.275, 0.2336, 0.2517], ["Se", "4a", 0.0182, 0.2549, 0.4971], ["Se", "4a", 0.1965, 0.2623, 0.0577], ["Se", "4a", 0.2031, 0.9775, 0.3061], ["Se", "4a", 0.2299, 0.4859, 0.3371], ["Se", "4a", 0.3972, 0.2301, 0.6235], ["Se", "4a", 0.4684, 0.2491, 0.3031]], "relaxed_in": "r²SCAN+rVV10", "starting_structure": "a measured one from the Crystallography Open Database"}, "notes_on_the_results": {"notes": ["Band gap (PBE0): 2.83 eV, direct, at Γ. r²SCAN+rVV10's own gap is 1.63 eV, and direct."]}, "run_times": {"this_calculation": ["PBE0 single point with band energies (22 atoms, 18 k-points, bands at 4 k-points): 69 s on 32 vCPUs (Intel Xeon)."]}}